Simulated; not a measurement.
{"material": "amorphous SiO₂/largely crystalline HfO₂ with an oxide layer of Tc, at 10.9×10¹⁴ cations/cm²", "family": "thinner and thicker dipole layers between amorphous silica and largely crystalline hafnia", "design": {"dopant": "Tc", "codopant": null, "share": 50, "cations": 12}, "added_cations_1e14_per_cm2": {"Tc": 10.88}, "method": "Learned potentials made this structure. NEP89 quenched the two films, and PET-MAD relaxed them, and then, with every mass set to 25 u, melted the middle of the stack at 5000 K, held it at 3200 K for 4.5 ps, cooled it to 1400 K in 9 ps and then to 100 K, and relaxed it. r²SCAN at 500 eV (PAW, Γ point, dipole correction) then relaxed it for up to 12 steps, towards 0.12 eV/Å. Atoms tagged 0 stayed where the potentials put them, and those tagged 2 moved as one body. The undoped stacks' and crystalline oxides' values were calculated beforehand in the DFT code, with the same PAW files. A threshold shift is the vacuum step of a blank, which is the same stack with a layer of HfO₂, less this stack's. In trials with Tc alone, at eight cations a cell, no chain of bonds joined the silica to the hafnia in 8 of 11 cells. The shift of such a cell is that of two separate faces with the oxide between them, and not of a bonded gate stack. The blank's layer has as many cations as this one. What HSE06 adds to the blank is taken from a blank with eight. No cell was tested for whether bonds still join the silica to the hafnia.", "check_against_measurements": "At this dose the method failed its check. With La, Al and Y, mean shifts from the blank were 0.37 V off, where predicting no shift gives 0.29, though the three came out in the measured order. From the stack with no layer, which wasn't the check's zero, they were 0.20 V off. The measured values were interpolated or scaled from other doses, and the other elements and quantities are unchecked at this one. No measured shift was compared for Tc.", "limits": "There is no silicon channel, gate metal or fixed charge, and the layer was put at the interface by hand. The potentials have no explicit long-range electrostatics. PET-MAD's energies favour large dipoles more than r²SCAN's do, so it probably exaggerates differences between layers. The slab's free faces can set its gap. The melt's height is fixed by an assumed volume for each oxide, which the added thickness mostly repeats.", "note": "This is one small glass. Its step scatters from glass to glass by 0.6 to 1.2 V, depending on the layer, so only the mean of many is a prediction. A state's shares are as the DFT code divides it among the atoms, and another division would give other shares.", "zero_of_the_shifts": "The blank only adds HfO₂ to HfO₂, which should shift nothing, yet its vacuum step lies 0.41 ± 0.05 V from that of the stack with no layer, for an unknown cause. So the zero of these shifts is unsure by about that much, and those from the blank were mostly more negative than the measured ones.", "left_out_of_the_mean_because": "the gap was under 0.2 eV", "r2SCAN": {"vacuum_step_hafnia_less_silica_eV": -3.113, "slab_gap_eV": 0.01, "highest_filled_state_shares": {"O": 0.96, "Si": 0.04, "Hf": 0.0, "Tc": 0.0}, "lowest_empty_state_shares": {"O": 0.41, "Si": 0.0, "Hf": 0.04, "Tc": 0.56}, "threshold_shift_V": 1.505, "largest_force_left_eV_per_angstrom": 0.864, "dopants": {"Tc": {"effective_coordination_number": 3.88, "oxygen_bond_angstrom": 1.719, "share_of_its_oxygens_on_Si": 0.02, "share_of_its_oxygens_on_Hf": 0.28}}, "Si_O_Si_bridges": 48, "oxygens_on_one_Si": 1, "O_O_bonds": 0}, "structure_from_the_learned_potentials": {"cell_angstrom": [10.5, 10.5, 36.0], "elements": "O Si O O O O Si O O O Si O O O Si O O Si O Si O Si O O O Si O Si Si O Si Si O O O O Si O O O O O Si O O O O O Si Si Si Si O O O O O O O O Si O O Si Si Si O O Si O Si O Hf O O O Hf Hf Hf O O O Hf Hf O O O Hf Hf O O Hf O O O O Hf O O Hf Hf Hf O O O O O O Hf O Hf O O O O O Hf O Hf Hf O Hf O Hf O O O O O O Hf O Hf O O O O O Hf Hf O O O O O O O Tc O O Tc O O O O O Tc O O O Tc O O O O Tc O O O O O O O O O O Tc O O O O O O O O Tc Tc O Tc O O O Tc O O Tc Tc O", "tags": "101011110110010110111010100010111101110000100001001010100100000101101100222222211122122112121111122112221122211121212121212121212211221212111211111111111111111111111111111111111111111111111111111111", "positions_angstrom": [[1.335, 0.363, 15.991], [9.276, 6.598, 9.079], [1.48, 10.26, 10.728], [2.996, 5.014, 5.362], [8.247, 2.494, 11.274], [8.44, 8.302, 12.162], [10.381, 4.897, 12.728], [9.574, 0.642, 9.959], [1.563, 6.036, 7.093], [8.577, 6.301, 10.477], [0.18, 0.633, 11.149], [9.256, 2.443, 7.646], [2.486, 1.594, 9.086], [7.426, 10.042, 13.82], [8.118, 1.306, 7.535], [7.387, 0.05, 11.303], [4.209, 5.273, 12.561], [5.619, 5.34, 8.633], [3.802, 0.946, 11.293], [2.869, 0.385, 10.128], [9.568, 3.618, 13.336], [3.418, 9.474, 7.616], [3.188, 2.882, 13.087], [8.483, 7.932, 8.56], [2.538, 8.419, 15.785], [4.455, 5.193, 6.064], [5.246, 6.572, 5.702], [1.819, 4.564, 6.429], [6.59, 0.905, 14.154], [4.248, 5.209, 7.722], [4.389, 2.074, 12.31], [0.975, 3.562, 10.502], [1.469, 4.983, 13.189], [10.445, 4.637, 11.128], [0.328, 7.123, 9.025], [7.154, 3.353, 18.93], [8.3, 9.838, 12.454], [2.448, 4.106, 10.895], [0.644, 3.569, 8.933], [4.739, 2.2, 7.779], [10.146, 8.079, 6.651], [4.772, 8.794, 7.04], [8.134, 6.73, 11.979], [6.522, 4.073, 8.113], [7.016, 1.912, 6.501], [3.622, 9.763, 9.218], [6.17, 6.789, 8.16], [5.278, 3.175, 11.564], [5.922, 2.996, 7.022], [5.887, 7.631, 6.787], [8.073, 1.17, 10.363], [8.675, 8.676, 7.135], [9.808, 0.048, 12.43], [8.685, 10.321, 7.183], [0.729, 2.149, 11.29], [0.257, 4.085, 6.326], [2.465, 3.141, 6.95], [9.359, 6.142, 12.957], [2.119, 8.528, 7.469], [7.323, 1.287, 8.95], [10.026, 3.853, 7.779], [3.101, 0.407, 6.883], [5.366, 3.873, 5.762], [5.7, 4.916, 11.833], [0.922, 7.451, 7.532], [8.115, 3.139, 12.776], [7.043, 4.307, 12.686], [9.201, 5.213, 8.18], [2.856, 4.373, 12.475], [5.508, 5.261, 10.208], [3.167, 1.871, 7.631], [7.318, 8.254, 6.297], [9.716, 2.35, 29.109], [8.361, 9.353, 30.569], [3.11, 5.849, 30.579], [8.361, 5.849, 30.571], [9.729, 5.848, 29.102], [7.06, 4.097, 30.208], [9.729, 9.35, 29.1], [6.597, 0.557, 24.885], [1.487, 4.133, 24.871], [4.179, 9.336, 26.994], [1.814, 7.599, 30.209], [7.066, 7.6, 30.2], [4.193, 5.829, 26.955], [8.302, 0.613, 28.619], [5.911, 2.351, 30.637], [7.502, 1.21, 23.083], [8.058, 0.679, 26.436], [3.053, 4.092, 28.628], [9.427, 5.837, 26.951], [1.806, 0.601, 30.216], [9.057, 1.084, 21.611], [9.462, 4.112, 25.091], [1.393, 7.596, 24.909], [2.758, 3.29, 22.632], [5.417, 9.279, 25.347], [0.659, 2.35, 30.638], [5.582, 4.097, 28.824], [5.361, 2.384, 25.38], [2.807, 4.108, 26.514], [4.477, 5.85, 29.106], [0.333, 4.097, 28.826], [5.921, 5.855, 30.629], [9.515, 7.587, 25.13], [4.053, 0.628, 25.134], [3.065, 7.602, 28.625], [5.58, 0.604, 28.824], [4.464, 2.351, 29.116], [1.663, 2.414, 26.69], [2.641, 0.59, 26.576], [6.9, 5.84, 26.692], [5.922, 9.348, 30.63], [4.213, 4.051, 25.09], [5.592, 7.601, 28.812], [7.537, 5.373, 20.912], [7.059, 0.602, 30.208], [5.29, 1.846, 23.205], [4.476, 9.351, 29.108], [7.996, 7.597, 26.485], [3.102, 2.352, 30.597], [2.845, 7.529, 26.525], [8.303, 4.09, 28.62], [8.03, 4.08, 26.508], [0.669, 5.853, 30.633], [4.809, 9.515, 23.191], [3.11, 9.352, 30.58], [4.154, 2.355, 27.019], [0.333, 0.604, 28.825], [3.052, 0.613, 28.63], [5.454, 5.842, 25.214], [1.665, 9.217, 26.673], [1.808, 4.097, 30.215], [8.353, 2.351, 30.588], [1.628, 5.844, 26.704], [0.343, 7.6, 28.816], [7.649, 2.07, 13.898], [8.316, 7.602, 28.615], [0.18, 2.43, 25.217], [0.171, 5.777, 25.265], [9.504, 9.494, 26.699], [0.669, 9.347, 30.632], [8.895, 1.334, 24.585], [6.954, 9.392, 26.752], [0.602, 5.39, 22.905], [2.426, 0.479, 23.161], [4.21, 7.601, 25.1], [0.272, 9.088, 25.226], [2.198, 8.219, 20.825], [6.67, 4.018, 24.96], [2.25, 4.902, 22.662], [9.444, 2.3, 26.949], [0.903, 0.498, 25.415], [7.668, 3.22, 22.567], [2.654, 5.358, 20.945], [7.624, 3.871, 16.121], [0.081, 1.914, 21.454], [5.116, 3.662, 20.856], [0.442, 2.321, 23.111], [5.798, 5.611, 23.054], [1.466, 9.478, 15.05], [0.394, 6.476, 19.686], [5.596, 8.466, 16.182], [0.014, 9.576, 23.674], [6.646, 7.629, 24.954], [9.772, 7.237, 16.083], [9.091, 7.706, 21.494], [6.874, 2.309, 26.783], [2.044, 9.885, 13.528], [5.208, 1.16, 13.4], [6.562, 1.31, 20.851], [10.314, 8.618, 14.929], [1.207, 0.909, 20.73], [3.254, 5.894, 23.575], [8.342, 9.67, 19.763], [6.551, 6.46, 12.138], [7.337, 4.969, 22.519], [6.227, 0.778, 15.76], [4.704, 1.961, 18.76], [6.459, 7.889, 20.686], [8.098, 9.376, 16.837], [8.172, 6.766, 15.915], [10.078, 7.749, 17.652], [5.931, 10.096, 18.351], [10.425, 3.318, 20.528], [8.391, 3.386, 17.526], [4.052, 0.519, 22.772], [8.51, 5.82, 23.37], [2.015, 6.8, 19.933], [9.598, 4.489, 17.903], [7.462, 9.78, 22.553], [9.039, 1.849, 17.325], [7.846, 8.763, 21.087], [2.83, 6.904, 18.47], [0.258, 5.917, 15.78], [5.831, 2.516, 19.856], [6.461, 9.761, 16.788], [4.032, 0.606, 21.1]]}, "structure_after_r2SCAN": {"cell_angstrom": [10.5, 10.5, 36.0], "elements": "O Si O O O O Si O O O Si O O O Si O O Si O Si O Si O O O Si O Si Si O Si Si O O O O Si O O O O O Si O O O O O Si Si Si Si O O O O O O O O Si O O Si Si Si O O Si O Si O Hf O O O Hf Hf Hf O O O Hf Hf O O O Hf Hf O O Hf O O O O Hf O O Hf Hf Hf O O O O O O Hf O Hf O O O O O Hf O Hf Hf O Hf O Hf O O O O O O Hf O Hf O O O O O Hf Hf O O O O O O O Tc O O Tc O O O O O Tc O O O Tc O O O O Tc O O O O O O O O O O Tc O O O O O O O O Tc Tc O Tc O O O Tc O O Tc Tc O", "tags": "101011110110010110111010100010111101110000100001001010100100000101101100222222211122122112121111122112221122211121212121212121212211221212111211111111111111111111111111111111111111111111111111111111", "positions_angstrom": [[0.513, 0.665, 15.987], [9.276, 6.598, 9.079], [1.493, 10.274, 10.756], [2.996, 5.014, 5.362], [8.216, 2.492, 11.301], [8.446, 8.3, 12.155], [10.404, 4.881, 12.73], [9.581, 0.66, 9.975], [1.563, 6.036, 7.093], [8.576, 6.282, 10.478], [0.189, 0.638, 11.162], [9.256, 2.443, 7.646], [2.486, 1.594, 9.086], [7.452, 10.029, 13.821], [8.118, 1.306, 7.535], [7.396, 0.044, 11.3], [4.21, 5.259, 12.556], [5.619, 5.34, 8.633], [3.816, 0.934, 11.296], [2.874, 0.382, 10.118], [9.536, 3.645, 13.343], [3.418, 9.474, 7.616], [3.223, 2.875, 13.094], [8.483, 7.932, 8.56], [2.454, 9.246, 16.246], [4.455, 5.193, 6.064], [5.246, 6.572, 5.702], [1.819, 4.564, 6.429], [6.619, 0.876, 14.184], [4.248, 5.209, 7.722], [4.395, 2.036, 12.322], [0.982, 3.55, 10.493], [1.483, 4.938, 13.198], [10.465, 4.633, 11.136], [0.328, 7.123, 9.025], [6.756, 3.145, 19.476], [8.308, 9.839, 12.447], [2.464, 4.08, 10.897], [0.644, 3.569, 8.933], [4.739, 2.2, 7.779], [10.146, 8.079, 6.651], [4.772, 8.794, 7.04], [8.198, 6.732, 11.974], [6.522, 4.073, 8.113], [7.016, 1.912, 6.501], [3.622, 9.763, 9.218], [6.17, 6.789, 8.16], [5.292, 3.15, 11.546], [5.922, 2.996, 7.022], [5.887, 7.631, 6.787], [8.074, 1.17, 10.36], [8.675, 8.676, 7.135], [9.812, 0.046, 12.441], [8.685, 10.321, 7.183], [0.721, 2.161, 11.315], [0.257, 4.085, 6.326], [2.465, 3.141, 6.95], [9.408, 6.153, 12.953], [2.119, 8.528, 7.469], [7.323, 1.287, 8.95], [10.026, 3.853, 7.779], [3.101, 0.407, 6.883], [5.366, 3.873, 5.762], [5.676, 4.891, 11.828], [0.922, 7.451, 7.532], [8.108, 3.104, 12.806], [6.932, 4.218, 12.766], [9.201, 5.213, 8.18], [2.858, 4.35, 12.472], [5.518, 5.272, 10.225], [3.167, 1.871, 7.631], [7.318, 8.254, 6.297], [9.499, 1.632, 30.55], [8.144, 8.636, 32.011], [2.893, 5.131, 32.021], [8.143, 5.131, 32.012], [9.512, 5.13, 30.544], [6.842, 3.379, 31.65], [9.511, 8.633, 30.542], [6.437, -0.154, 26.269], [1.203, 3.425, 26.432], [3.984, 8.608, 28.402], [1.597, 6.881, 31.651], [6.848, 6.882, 31.642], [3.982, 5.103, 28.398], [8.085, -0.104, 30.06], [5.694, 1.634, 32.079], [7.443, 0.613, 24.533], [7.846, -0.032, 27.873], [2.835, 3.374, 30.07], [9.197, 5.081, 28.402], [1.589, -0.116, 31.658], [9.018, 0.517, 23.104], [9.234, 3.387, 26.512], [1.238, 6.988, 26.315], [2.214, 3.426, 23.156], [5.209, 8.563, 26.742], [0.441, 1.632, 32.08], [5.364, 3.379, 30.266], [5.135, 1.672, 26.782], [2.586, 3.409, 27.94], [4.259, 5.132, 30.548], [0.116, 3.379, 30.267], [5.704, 5.137, 32.07], [9.341, 6.87, 26.655], [3.886, -0.072, 26.546], [2.848, 6.884, 30.066], [5.363, -0.114, 30.266], [4.247, 1.633, 30.557], [1.474, 1.66, 28.173], [2.477, -0.133, 27.992], [6.685, 5.118, 28.15], [5.705, 8.63, 32.072], [3.96, 3.374, 26.449], [5.374, 6.883, 30.254], [7.412, 4.826, 22.361], [6.842, -0.116, 31.649], [5.248, 1.093, 24.453], [4.259, 8.633, 30.55], [7.773, 6.868, 27.937], [2.885, 1.635, 32.039], [2.631, 6.847, 27.97], [8.086, 3.373, 30.062], [7.825, 3.351, 27.948], [0.452, 5.135, 32.074], [4.583, 8.714, 24.647], [2.893, 8.635, 32.022], [3.964, 1.677, 28.43], [0.115, -0.114, 30.267], [2.834, -0.105, 30.071], [5.254, 5.113, 26.681], [1.437, 8.536, 28.19], [1.59, 3.379, 31.657], [8.136, 1.634, 32.03], [1.416, 5.19, 28.154], [0.126, 6.882, 30.257], [7.674, 2.062, 13.957], [8.099, 6.884, 30.057], [0.027, 1.721, 26.681], [-0.043, 5.042, 26.723], [9.33, 8.844, 28.145], [0.451, 8.629, 32.073], [8.76, 0.628, 26.04], [6.751, 8.686, 28.163], [0.401, 5.134, 24.46], [2.517, 0.022, 24.151], [3.978, 6.822, 26.506], [0.072, 8.389, 26.68], [0.596, 8.458, 20.761], [6.456, 3.299, 26.412], [1.758, 5.017, 23.394], [9.241, 1.584, 28.39], [0.86, -0.222, 26.684], [7.465, 2.596, 23.982], [1.445, 5.825, 21.793], [6.495, 3.874, 16.665], [-0.081, 1.569, 22.911], [5.054, 3.453, 21.752], [0.461, 1.749, 24.558], [5.61, 4.919, 24.489], [1.24, 9.851, 15.228], [-0.901, 6.235, 20.107], [5.836, 8.627, 16.932], [-0.385, 8.893, 25.164], [6.445, 6.905, 26.399], [9.709, 7.131, 15.928], [8.862, 7.34, 22.818], [6.644, 1.573, 28.198], [1.935, 10.351, 13.789], [5.254, 1.18, 13.412], [6.547, 1.182, 21.652], [10.463, 8.52, 14.917], [1.061, 0.843, 21.945], [3.075, 5.763, 24.118], [8.131, 9.181, 20.908], [6.629, 6.359, 12.203], [7.166, 4.353, 23.939], [6.248, 0.725, 15.782], [4.366, 1.535, 19.969], [6.308, 7.333, 21.78], [8.374, 9.598, 16.883], [8.082, 6.903, 15.603], [9.928, 7.484, 17.557], [6.503, 10.699, 18.615], [9.996, 3.073, 22.276], [7.608, 3.406, 17.82], [4.136, -0.264, 23.93], [8.309, 5.164, 24.87], [0.643, 6.816, 20.373], [8.779, 4.597, 17.982], [7.019, 9.394, 23.597], [8.351, 1.978, 17.341], [7.6, 8.309, 22.235], [1.601, 6.577, 19.015], [0.045, 5.714, 15.601], [5.667, 2.279, 20.709], [6.761, 10.02, 17.078], [4.341, -0.442, 22.286]]}, "run_times": ["melt and quench of 2 cells with the learned potential PET-MAD, 64 runs (198 atoms): 2,517 to 8,341 s each on 4 vCPUs (AMD EPYC, Intel Xeon).", "r²SCAN relaxation, 91 runs (198 atoms): 390 to 1,770 s each on 16 vCPUs (AMD EPYC, Intel Xeon).", "HSE06 single point (198 atoms): 1,706 s on 16 vCPUs (AMD EPYC).", "r²SCAN relaxation, 2 runs (198 atoms): 1,779 to 1,845 s each on 16 vCPUs (AMD EPYC, Intel Xeon)."]}